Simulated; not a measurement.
{"what": "The passage of one Cr atom through monolayer GaSe with one Se vacancy in the upper face.", "series": ["Metals through monolayer GaSe with one Se vacancy in the upper face (the metal changes)", "Cr through openings in monolayer GaSe (the opening changes)", "Cr through sheets with one chalcogen vacancy in the upper face (the sheet changes)"], "method": "Plane-wave PAW DFT in our DFT code, with a smooth cutoff about 480 eV, Gaussian smearing of 0.01 eV, a dipole correction and a search for lower electronic states at each minimum and top. Structures, and every value that names no other method, are from r²SCAN+rVV10 on Γ alone, at its own lattice constant. The values of HSE06+rVV10, rev-vdW-DF2, RPBE are single points at those structures, and not their own minima or saddles. HSE06's rVV10 has our DFT code's own fitted damping. RPBE has no dispersion. Each value under energies includes the change that r²SCAN+rVV10 gave on a Γ-centred 3×3 k-mesh. The periodic cell is neutral, with one guest, and the sheet free-standing, with no substrate, metal film or field. Energies are static, with no zero-point or thermal terms, and with collinear spin and no spin–orbit coupling.", "search": "The learned potential PET-MAD-S 1.6 proposed the structures: it dropped the atom on up to ten spots of each face (or of one, where they're alike) and put it at 16 random places in the sheet, all within 2.8 Å of the defect's middle, and relaxed 6 ways through, of which 1 had its minima relaxed in DFT. The minima and tops given here were then relaxed in r²SCAN+rVV10, with every atom free and the cell fixed, the tops by a climbing elastic band. The atom was also dropped into the widest channel in r²SCAN+rVV10 itself. The path is the lowest over all those hops, which may be joined through copies by symmetry. Hops that looked far lower than the highest weren't climbed. No path was tried on which the atom stays behind in place of one of the sheet's, so a lower route may exist.", "lab_check": "The barriers are unchecked, as we found no measured one for a metal's passage through a known opening. Against related measurements, mostly on supported sheets or bulk crystals, r²SCAN+rVV10 missed two of our marks. Taking a top under the free atom's energy plus 0.3 eV as passable, it gave 4 of 5 reported outcomes (3 of them inferred with DFT's help), but not the only one that was blocked, Au at bilayer silica. For K on graphene it gave a binding 46% (0.46 eV) stronger, and a height just over 7% lower, than those on graphite, against marks of 25% and 7%. It met our marks on 6 bond lengths in graphene's holes (1.2% off on average; 4 are EXAFS fits of N-doped carbon powders) and on adatoms' sites and magnetism (5 of 6 right, but not Co's site).", "known_errors": "The search can miss a lower path or minimum. A second one, with other random starts and twice the effort, moved 5 of 58 random cases' barriers by over 0.1 eV: one down by 0.4 eV (53%), and four up by 8 to 14%. Another learned potential led DFT to a barrier over 0.1 eV lower in 2 of 27 (by 4 to 5%), and to such a deeper minimum in 1 of 28 (by 7% of its binding). Cells about twice as large moved 10 barriers by 0.05 eV on average (1.5% of their mean, but 45% of the smallest), and their binding energies by up to 7%, though the cases that depend most on the k-mesh weren't among them. In 4 cases VASP, on the same structures, differed by up to 0.02 eV in the barrier (at most 8%) and up to 0.13 eV in the binding energy (29% of that one).", "definitions": "A minimum counts if the guest has pulled none of the sheet's atoms from its place and lies within 3.6 Å of the defect's axis, or else only where no other was found. A landing is the lowest such one that an atom dropped from that side relaxed into, which can lie within the sheet, or at which the proposed paths stopped at over 2.9 Å from the middle on that side, if the way from there has the same top. A barrier is the path's top over that landing, so it leaves out the energy to get away again afterwards. The binding energy is the free atom's and the empty sheet's, less that of the deepest minimum that counts, which needn't lie on the path. A height is over the sheet's middle plane, as that lies about the atom. The solid metal is antiferromagnetic bcc Cr. An atom is out of its place if it has lost over half of its bonds or, except at a landing, if the guest has taken its site. Such exchanges weren't searched for, and can lie much deeper.", "empty_sheet": {"cell": "Ga32Se31", "unstrained_lattice_constant_A": 3.751, "faces_are_alike": false, "widest_straight_channel_radius_to_the_nuclei_A": 2.03, "cell_moment_muB": {"r²SCAN+rVV10": 0.0, "HSE06+rVV10": 0.0, "rev-vdW-DF2": 0.0, "RPBE": 0.0}, "highest_filled_and_lowest_empty_level_from_the_upper_vacuum_eV": {"r²SCAN+rVV10": [-5.81, -3.96], "HSE06+rVV10": [-6.02, -3.8]}, "about": "This is the lowest form that was found from starts near the plain cut. One whose atoms have hopped to other sites could be lower.", "largest_move_as_the_opening_relaxed_A": 0.32}, "free_atom_moment_muB": {"r²SCAN+rVV10": 6.0, "HSE06+rVV10": 6.0, "rev-vdW-DF2": 6.0, "RPBE": 6.0}, "outcome": "A trap lies on the path, out of which the atom has to climb about 2.1 eV in r²SCAN+rVV10, more than the barrier from above. On the way from below the atom meets a trap, out of which it has to climb about 1.5 eV in r²SCAN+rVV10, more than the barrier from that side. The highest hop stays outside the sheet, on one face, so the crossing itself is easier than the barrier. In r²SCAN+rVV10 the opening holds the atom 2.2 eV more tightly than the perfect sheet does, so getting away costs more than passing.", "energies": {"barrier_from_above_eV": {"r²SCAN+rVV10": 1.37, "HSE06+rVV10": 1.25, "rev-vdW-DF2": 1.18, "RPBE": 1.2}, "barrier_from_below_eV": {"r²SCAN+rVV10": 0.37, "HSE06+rVV10": 0.46, "rev-vdW-DF2": 0.23, "RPBE": 0.29}, "binding_energy_eV": {"r²SCAN+rVV10": 3.12, "HSE06+rVV10": 2.53, "rev-vdW-DF2": 3.55, "RPBE": 2.87}, "top_over_the_free_atom_eV": {"r²SCAN+rVV10": -0.99, "HSE06+rVV10": -0.9, "rev-vdW-DF2": -1.12, "RPBE": -0.57}, "top_over_the_deepest_minimum_eV": {"r²SCAN+rVV10": 2.14, "HSE06+rVV10": 1.62, "rev-vdW-DF2": 2.43, "RPBE": 2.31}, "deepest_minimum_over_the_solid_metal_eV": {"r²SCAN+rVV10": 0.62}, "top_over_the_solid_metal_eV": {"r²SCAN+rVV10": 2.76}, "deepest_minimum_over_an_adatom_on_the_perfect_sheet_eV": {"r²SCAN+rVV10": -2.24, "HSE06+rVV10": -1.81, "rev-vdW-DF2": -2.4, "RPBE": -2.29}, "top_over_an_adatom_on_the_perfect_sheet_eV": {"r²SCAN+rVV10": -0.11, "HSE06+rVV10": -0.19, "rev-vdW-DF2": 0.02, "RPBE": 0.02}}, "agreement": {"barrier_from_above": "The 4 functionals span 0.19 eV (14% of r²SCAN+rVV10's value), and agree on the sign.", "binding_energy": "The 4 functionals span 1.02 eV (33% of r²SCAN+rVV10's value), and agree on the sign.", "top_over_the_free_atom": "The 4 functionals span 0.55 eV (56% of r²SCAN+rVV10's value), and agree on the sign."}, "landing_from_above": {"height_A": 2.65, "nearest_neighbours_A": {"Ga": [2.5, 2.5], "Se": [2.69, 2.69]}, "guest_hirshfeld_moment_muB": 4.03, "guest_bader_charge_e": 0.67, "largest_move_of_a_sheet_atom_A": 0.42, "cell_moment_muB": {"r²SCAN+rVV10": 4.0, "HSE06+rVV10": 4.0, "rev-vdW-DF2": 4.0, "RPBE": 4.0}, "highest_filled_and_lowest_empty_level_from_the_upper_vacuum_eV": {"r²SCAN+rVV10": [-5.1, -4.03], "HSE06+rVV10": [-5.22, -3.81]}}, "landing_from_below": {"height_A": -3.83, "nearest_neighbours_A": {"Se": [2.58, 2.58, 2.62]}, "guest_hirshfeld_moment_muB": 4.58, "guest_bader_charge_e": 0.78, "largest_move_of_a_sheet_atom_A": 0.49, "cell_moment_muB": {"r²SCAN+rVV10": 4.0, "HSE06+rVV10": 4.0, "rev-vdW-DF2": 4.0, "RPBE": 4.0}, "highest_filled_and_lowest_empty_level_from_the_upper_vacuum_eV": {"r²SCAN+rVV10": [-4.94, -4.38], "HSE06+rVV10": [-5.08, -4.29]}}, "deepest_minimum": {"height_A": 0.07, "nearest_neighbours_A": {"Ga": [2.39, 2.39, 2.39, 2.51, 2.51, 2.51], "Se": [2.65]}, "guest_hirshfeld_moment_muB": 2.25, "guest_bader_charge_e": 0.47, "largest_move_of_a_sheet_atom_A": 0.19, "cell_moment_muB": {"r²SCAN+rVV10": 2.0, "HSE06+rVV10": 2.0, "rev-vdW-DF2": 2.0, "RPBE": 2.0}, "highest_filled_and_lowest_empty_level_from_the_upper_vacuum_eV": {"r²SCAN+rVV10": [-5.45, -4.16], "HSE06+rVV10": [-5.63, -3.84]}}, "top_of_the_path": {"height_A": -3.27, "nearest_neighbours_A": {"Se": [2.43, 2.44, 2.63], "Ga": [2.66]}, "guest_hirshfeld_moment_muB": 4.24, "guest_bader_charge_e": 0.83, "largest_move_of_a_sheet_atom_A": 0.51, "cell_moment_muB": {"r²SCAN+rVV10": 4.0, "HSE06+rVV10": 4.0, "rev-vdW-DF2": 4.0, "RPBE": 4.0}, "highest_filled_and_lowest_empty_level_from_the_upper_vacuum_eV": {"r²SCAN+rVV10": [-4.93, -4.36], "HSE06+rVV10": [-5.04, -4.26]}, "energy_of_bending_the_sheet_alone_eV": 1.17}, "path": {"about": "From above to below, in r²SCAN+rVV10, without the finer mesh. Energies count from the landing from above, and the images' include the smearing's entropy.", "steps": [{"minimum_eV": 0.0, "height_A": 2.65, "nearest_neighbours_A": {"Ga": [2.5, 2.5], "Se": [2.69, 2.69]}}, {"hop": "climbed", "top_eV": 0.76, "images_height_A": [2.65, 2.22, 2.04, 0.96, 0.48, 0.14, 0.06, 0.04], "images_eV": [0.0, 0.13, 0.24, 0.76, 0.44, -0.13, -0.6, -0.31], "images_cell_moment_muB": [4.0, 4.0, 4.0, 4.0, 4.0, 4.0, 2.0, 2.0], "its_dips_relaxed": [{"minimum_eV": -0.75, "height_A": 0.07, "nearest_neighbours_A": {"Ga": [2.39, 2.39, 2.39, 2.51, 2.51, 2.51], "Se": [2.65]}}]}, {"minimum_eV": -0.33, "height_A": 0.04, "nearest_neighbours_A": {"Ga": [2.42, 2.42, 2.54, 2.55, 2.55, 2.72], "Se": [2.54]}}, {"hop": "not climbed, as it looked far lower than the highest"}, {"minimum_eV": -0.17, "height_A": 0.15, "nearest_neighbours_A": {"Se": [2.44, 2.52], "Ga": [2.66, 2.67, 2.78, 2.81]}}, {"hop": "climbed", "top_eV": 1.18, "images_height_A": [0.15, 0.17, 0.25, 0.16, -0.28, -0.8, -1.14, -1.99, -2.78], "images_eV": [-0.16, 0.0, 0.32, 0.44, 0.88, 1.06, 1.18, 1.14, 1.08], "images_cell_moment_muB": [4.0, 4.0, 4.0, 4.0, 4.0, 4.0, 4.0, 4.0, 4.0]}, {"minimum_eV": 1.08, "height_A": -2.78, "nearest_neighbours_A": {"Se": [2.4, 2.44, 2.64], "Ga": [2.43]}}, {"hop": "climbed", "top_eV": 1.34, "images_height_A": [-2.78, -3.0, -3.27, -3.56, -3.79, -3.84, -3.84, -3.84, -3.83], "images_eV": [1.08, 1.14, 1.34, 1.21, 1.06, 1.06, 1.05, 1.07, 1.04], "images_cell_moment_muB": [4.0, 4.0, 4.0, 4.0, 4.0, 4.0, 4.0, 4.0, 4.0]}, {"minimum_eV": 1.04, "height_A": -3.83, "nearest_neighbours_A": {"Se": [2.58, 2.58, 2.62]}}], "crosses_this_far_from_the_axis_A": 0.2}, "structures": {"about": "Cartesian positions in Å, from r²SCAN+rVV10, of the guest and of 24 of the sheet's atoms about its way.", "cell": [[15.003, 0.0, 0.0], [-7.501, 12.993, 0.0], [0.0, 0.0, 19.0]], "empty": ["Ga -1.61 0.93 1.16", "Ga -1.81 1.04 -1.29", "Se 0.00 0.00 -2.59", "Ga -3.73 4.29 1.24", "Se -1.82 3.13 2.33", "Se -1.87 3.25 -2.37", "Ga 0.00 -1.85 1.16", "Ga 0.00 -2.09 -1.29", "Se 1.80 -3.14 2.33", "Se 1.88 -3.25 -2.37", "Ga 1.61 0.93 1.16", "Ga 1.81 1.04 -1.29", "Se 3.62 0.01 2.33", "Se 3.75 -0.01 -2.37", "Ga 0.00 4.33 1.22", "Ga 0.00 4.34 -1.21", "Se 1.82 3.13 2.33", "Se 1.87 3.25 -2.37", "Se -3.62 0.01 2.33", "Se -3.75 -0.01 -2.37", "Ga -3.75 -2.16 1.22", "Ga -3.76 -2.17 -1.21", "Se -1.80 -3.14 2.33", "Se -1.88 -3.25 -2.37"], "landing_from_above": ["Cr 0.00 1.10 2.54", "Ga -1.97 0.76 1.04", "Ga -1.93 1.04 -1.38", "Se 0.00 0.04 -2.53", "Ga -3.78 4.31 1.23", "Se -1.83 3.06 2.33", "Se -1.90 3.27 -2.41", "Ga 0.00 -1.46 1.32", "Ga 0.00 -1.99 -1.11", "Se 1.82 -3.07 2.35", "Se 1.84 -3.19 -2.27", "Ga 1.97 0.76 1.04", "Ga 1.92 1.04 -1.38", "Se 3.84 -0.02 2.38", "Se 3.82 -0.05 -2.49", "Ga 0.00 4.25 1.19", "Ga 0.00 4.29 -1.24", "Se 1.83 3.05 2.32", "Se 1.90 3.27 -2.41", "Se -3.84 -0.02 2.38", "Se -3.82 -0.05 -2.49", "Ga -3.79 -2.19 1.23", "Ga -3.79 -2.16 -1.20", "Se -1.81 -3.07 2.35", "Se -1.84 -3.19 -2.27"], "landing_from_below": ["Cr 0.06 2.23 -3.79", "Ga -1.51 1.12 1.25", "Ga -1.88 1.03 -1.20", "Se -0.06 -0.03 -2.54", "Ga -3.74 4.33 1.22", "Se -1.88 3.28 2.41", "Se -1.85 3.27 -2.33", "Ga 0.21 -1.91 1.16", "Ga 0.02 -2.26 -1.29", "Se 1.90 -3.27 2.36", "Se 1.93 -3.28 -2.46", "Ga 1.20 0.67 1.26", "Ga 1.77 0.95 -1.11", "Se 3.55 -0.01 2.33", "Se 3.70 0.00 -2.33", "Ga 0.01 4.38 1.33", "Ga -0.02 4.41 -1.10", "Se 1.79 3.10 2.32", "Se 1.85 3.21 -2.21", "Se -3.56 0.06 2.30", "Se -3.77 0.01 -2.41", "Ga -3.66 -2.11 1.18", "Ga -3.74 -2.16 -1.25", "Se -1.72 -3.11 2.27", "Se -1.89 -3.28 -2.45"], "deepest_minimum": ["Cr 0.00 0.00 -0.10", "Ga -1.66 0.96 1.34", "Ga -1.86 1.07 -1.40", "Se 0.00 0.00 -2.75", "Ga -3.75 4.31 1.24", "Se -1.86 3.20 2.38", "Se -1.89 3.29 -2.41", "Ga 0.00 -1.91 1.34", "Ga 0.00 -2.14 -1.40", "Se 1.84 -3.22 2.38", "Se 1.90 -3.28 -2.41", "Ga 1.66 0.96 1.34", "Ga 1.86 1.07 -1.40", "Se 3.71 0.01 2.38", "Se 3.79 -0.01 -2.41", "Ga 0.00 4.30 1.23", "Ga 0.00 4.32 -1.21", "Se 1.86 3.20 2.38", "Se 1.89 3.29 -2.41", "Se -3.71 0.01 2.38", "Se -3.79 -0.01 -2.41", "Ga -3.72 -2.15 1.23", "Ga -3.74 -2.16 -1.21", "Se -1.84 -3.22 2.38", "Se -1.90 -3.28 -2.41"], "top_of_the_path": ["Cr -0.32 2.07 -3.34", "Ga -1.58 1.07 1.12", "Ga -1.84 1.12 -1.38", "Se 0.12 -0.23 -2.64", "Ga -3.76 4.31 1.23", "Se -1.88 3.22 2.35", "Se -1.97 3.69 -2.62", "Ga 0.22 -1.82 1.28", "Ga -0.01 -2.24 -1.16", "Se 1.92 -3.25 2.44", "Se 1.89 -3.26 -2.34", "Ga 1.41 0.62 1.22", "Ga 1.81 0.91 -1.19", "Se 3.64 -0.02 2.36", "Se 3.77 -0.03 -2.35", "Ga -0.03 4.33 1.22", "Ga -0.08 4.45 -1.21", "Se 1.74 3.02 2.25", "Se 1.81 3.19 -2.27", "Se -3.60 0.07 2.26", "Se -3.77 0.00 -2.44", "Ga -3.67 -2.12 1.20", "Ga -3.73 -2.15 -1.23", "Se -1.73 -3.09 2.32", "Se -1.87 -3.29 -2.37"]}, "run_times": ["relaxation with r²SCAN+rVV10 in our DFT code (4 atoms): 10 s on 8 vCPUs (AMD EPYC).", "starting structures, relaxed by the learned potential PET-MAD-S 1.6 (63 atoms): 33 s on 4 vCPUs (AMD EPYC).", "r²SCAN+rVV10 relaxations in our DFT code, with searches for lower electronic states, 28 runs (63 to 64 atoms): 45 to 1,207 s each on 16 vCPUs (AMD EPYC, AMD EPYC 9755, Intel Xeon).", "a search for resting places and paths, by the learned potential PET-MAD-S 1.6 (64 atoms): 940 s on 8 vCPUs (AMD EPYC).", "r²SCAN+rVV10 climbing elastic band in our DFT code, with a search for lower electronic states at its top, 3 runs (64 atoms): 1,287 to 2,208 s each on 16 vCPUs (AMD EPYC, Intel Xeon).", "single points in our DFT code, with searches for lower electronic states, by r²SCAN+rVV10, rev-vdW-DF2, RPBE, 6 runs (1 to 64 atoms): 35 to 546 s each on 16 vCPUs (AMD EPYC, Intel Xeon).", "HSE06+rVV10 single point in our DFT code, started from r²SCAN+rVV10's, with searches for lower electronic states, 4 runs (64 atoms): 915 to 1,703 s each on 16 vCPUs (Intel Xeon).", "single points in our DFT code, with searches for lower electronic states, by r²SCAN+rVV10 (63 atoms): 43 s on 16 vCPUs (AMD EPYC).", "HSE06+rVV10 single point in our DFT code, started from r²SCAN+rVV10's, with searches for lower electronic states, 2 runs (1 to 63 atoms): 17 to 23 s each on one H200.", "r²SCAN+rVV10 relaxation of the solid metal in our DFT code (2 atoms): 10 s on 8 vCPUs (AMD EPYC)."]}